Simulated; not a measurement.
{"formula": "Nb2V3W6", "space_group": "C2/m", "property": "orbital make-up of the electronic states", "method": {"name": "r²SCAN, with Löwdin's projections of the states", "program": "our DFT code", "known_error": "In our tests on 61 crystals, our DFT code and VASP agreed within 0.05 eV on a centre and 1 point on a share nine times in ten, but another choice of orbitals often changes a share by 10 to 60% of itself, and typically moves a centre by 0.1 eV, or by 0.3 for an early metal's d and 0.7 for a metal's p."}, "notes": ["Our DFT code projects the states on free atoms' orbitals, made orthogonal by Löwdin's method, and our own script averages over energy, so counts and shares are approximate.", "A shell's centre is the mean energy of the middle 80% of its filled states, over all its element's atoms, and its marks are the means around their 10% and 90% points. Its count includes its share of the bonds, so a formally empty shell has one too.", "Energies are from the Fermi level, and states are counted down to −17 eV. A shell may have gaps between its marks, so its centre is a mean and needn't be a level. Weight in a distant band can pull a mark far out, and the centre too.", "Densities of states are of both spins, and are converged to about 5%, except beside narrow peaks and in dips. Those at the Fermi level are averaged over about 0.1 eV, so beside a steep edge they take in its tail.", "The rest of the states lies in shells that aren't named, such as most elements' outer s, or in no orbital, as between the atoms. Most metals' empty p shells aren't projected on, so their neighbours' counts and shares take in part of that weight.", "These states are calculated without spin–orbit coupling, which would split W 5d.", "The remaining notes are on the crystal's structure and ground state.", "r²SCAN can give a metal moments that are too large, or that the real one lacks, and can choose the wrong order."], "caution": "The crystal's structure or ground state is in some doubt; see the notes after the results.", "values": {"filled_shells": {"Nb 4d": {"electrons_per_atom": 4.4, "centre_eV": -2.03, "lower_mark_eV": -4.1, "upper_mark_eV": -0.5}, "V 3d": {"electrons_per_atom": 3.9, "centre_eV": -1.5, "lower_mark_eV": -3.7, "upper_mark_eV": -0.3}, "W 5d": {"electrons_per_atom": 5.0, "centre_eV": -2.49, "lower_mark_eV": -4.4, "upper_mark_eV": -0.8}}, "states_at_the_fermi_level_per_eV_per_atom": 0.59, "mean_states_per_eV_per_atom_in_ranges_from_the_fermi_level": {"−1.5 to 0 eV": 1.21, "−0.3 to 0 eV": 0.82, "0 to 0.3 eV": 0.52, "0 to 1.5 eV": 0.55}, "shares_at_the_fermi_level_percent": {"V 3d": 35, "W 5d": 30, "Nb 4d": 16, "the rest": 19}, "states_at_the_fermi_level_per_eV_per_atom_of_its_element": {"Nb 4d": 0.53, "V 3d": 0.75, "W 5d": 0.32}}, "structure": {"cell": {"a": 28.283, "b": 4.428, "c": 2.738, "beta": 93.65}, "sites": [["Nb", "4i", 0.4536, 0, 0.6329], ["V", "2a", 0, 0, 0], ["V", "4i", 0.1835, 0, 0.4549], ["W", "4i", 0.0942, 0, 0.7279], ["W", "4i", 0.272, 0, 0.184], ["W", "4i", 0.3606, 0, 0.9094]], "relaxed_in": "r²SCAN", "starting_structure": "a calculated one from the Alexandria database"}, "ground_state": {"method": "r²SCAN", "program": "our DFT code", "energy_above_hull_meV_per_atom": 40, "magnetic_order": "antiferromagnetic", "kind_of_order_is_decided_in_this_method": false}, "notes_on_the_results": {"notes": ["Within 1.5 eV of the Fermi level the density of states, per eV and atom and averaged over about 0.1 eV, is highest (1.51) at −1.00 eV. It stays above half of that from −2.68 to −0.12 eV, which reaches beyond those 1.5 eV. Within 1.5 eV of the Fermi level it is lowest (0.43) at +0.55 eV.", "The remaining notes are on the crystal's structure and ground state.", "The magnetic order is undecided, since the lowest states are too close to rank with confidence."]}, "run_times": {"this_property": ["Our DFT code, r²SCAN single point with density of states (22 atoms, 312 k-points, 1,080-point k-mesh for the density of states, spin-polarised): 4.5 min on 16 vCPUs (AMD EPYC)."]}}